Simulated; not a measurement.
{"formula": "Ca6Ag2In", "space_group": "Immm", "property": "relaxed structure and formation energy", "method": {"name": "r²SCAN", "program": "dft", "known_error": "On alloys and other crystals with few anions or none in our tests, it missed measured formation enthalpies by 0.05 eV per atom and volumes by 1.5% on average. Its competing phases and elements may have used any of our builds. Put on one zero, their energies agreed within 0.13 meV per atom in nine of ten, but about one magnetic run in fifty ended in another state."}, "notes": ["A learned potential took the relaxation's first steps, and DFT finished it. No distortion of lower symmetry was looked for, except any that an order of spins or orbitals brings, so the crystal may be unstable against one.", "The hull is built from a list of measured and predicted phases of these elements, in the same method. Most of those were relaxed by a learned potential and then loosely by DFT, which in a few left the potential's cell as it was.", "In our tests the cohesive energies of 22 transition metals missed by 0.4 eV per atom on average, and a compound carries its elements' errors in proportion.", "The states at the Fermi level are averaged over about 0.1 eV.", "A label such as Ca1 counts that element's sites, in the structure's order.", "The formation energy is relative to fcc Ca, fcc Ag and tetragonal In.", "Our list of phases has no other structure of this formula, so none was compared."], "structure": {"cell": {"a": 9.88, "b": 10.311, "c": 11.129}, "sites": [["Ca", "8l", 0, 0.308, 0.2424], ["Ca", "8m", 0.2013, 0, 0.1679], ["Ca", "8n", 0.2841, 0.3179, 0], ["Ag", "4g", 0, 0.1557, 0], ["Ag", "4i", 0, 0, 0.3728], ["In", "2b", 0, 0.5, 0.5], ["In", "2d", 0.5, 0, 0.5]], "relaxed_in": "r²SCAN", "before_relaxation": {"source": "a calculated one from the Alexandria database", "space_group": "Immm", "cell": {"a": 9.953, "b": 10.23, "c": 11.17}, "sites": [["Ca", "8l", 0, 0.306, 0.2432], ["Ca", "8m", 0.2049, 0, 0.1693], ["Ca", "8n", 0.2832, 0.3163, 0], ["Ag", "4g", 0, 0.1533, 0], ["Ag", "4i", 0, 0, 0.3717], ["In", "2b", 0, 0.5, 0.5], ["In", "2d", 0.5, 0, 0.5]]}}, "values": {"formation_energy_eV_per_atom": -0.302, "energy_above_hull_meV_per_atom": 23, "cohesive_energy_eV_per_atom": 2.59, "band_gap_eV": 0.0, "states_at_fermi_level_per_eV_per_atom": 0.65, "unenhanced_sommerfeld_coefficient_mJ_per_K2_per_mol_of_atoms": 1.53, "density_g_per_cm3": 3.35, "volume_Å3_per_atom": 31.49, "magnetic_order": "none", "dimensions_of_bonding": 3, "is_polar": false, "nearest_neighbours_Å": {"Ag–Ag": 2.83, "Ca–Ag": 3.03, "Ca–In": 3.35}, "neighbours": {"Ca1": "2 Ag at 3.12 and 3.49 Å, 2 In at 3.35 and 3.48 Å and 9 Ca at 3.69 to 3.96 Å", "Ca2": "3 Ag (1 at 3.03 and 2 at 3.17 Å), 1 In at 3.49 Å and 7 Ca at 3.69 to 3.86 Å", "Ca3": "3 Ag (2 at 3.18 and 1 at 3.27 Å), 2 In at 3.38 and 3.91 Å and 7 Ca at 3.76 to 3.89 Å", "Ag1": "8 Ca (2 at 3.12, 4 at 3.17 and 2 at 3.27 Å), 1 Ag at 3.21 Å and 1 In at 3.55 Å", "Ag2": "1 Ag at 2.83 Å and 8 Ca (2 at 3.03, 4 at 3.18 and 2 at 3.49 Å)", "In1": "12 Ca (4 at 3.48, 4 at 3.49 and 4 at 3.91 Å) [icosahedron]", "In2": "8 Ca (4 at 3.35 and 4 at 3.38 Å) and 2 Ag at 3.55 Å"}, "lowest_mixture_of_other_formulas": [{"formula": "Ca5Ag3", "space_group": "I4/mcm", "share_of_atoms": 0.593, "formation_energy_eV_per_atom": -0.257, "structure_is_from": "the Materials Project"}, {"formula": "Ca8In3", "space_group": "P-1", "share_of_atoms": 0.407, "formation_energy_eV_per_atom": -0.423, "structure_is_from": "the Materials Project"}], "energy_above_that_mixture_meV_per_atom": 23}, "notes_on_the_results": {"notes": ["The relaxed crystal is itself among the listed phases, one from Alexandria.", "No moments survive from a start with parallel spins."]}, "run_times": {"relaxation_and_ground_state": ["The learned potential PET-MAD, first guess at the structure, which DFT may not use (18 atoms): 10 s on 4 vCPUs (AMD EPYC).", "r²SCAN single point, 2 runs (18 atoms): 28 s (72 k-points, light settings) and 1.7 min (16 k-points, spin-polarised) on 4 vCPUs (Intel Xeon).", "r²SCAN single point, 2 runs (18 atoms): 18 s (192 k-points) and 21 s (72 k-points, spin-polarised, light settings) on 16 vCPUs (Intel Xeon).", "r²SCAN relaxation (18 atoms, 72 k-points, 5 steps): 20 s on 16 vCPUs (Intel Xeon).", "r²SCAN single point with band energies (18 atoms, 96 k-points, bands at 90 k-points): 35 s on 16 vCPUs (Intel Xeon).", "Together these used 34 vCPU-minutes."]}}